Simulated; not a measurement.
{"formula": "Co5Si", "space_group": "Cmmm", "property": "magnetocrystalline anisotropy and orbital moments", "method": {"name": "r²SCAN with spin–orbit coupling, in the projected form, by second variation, summed by tetrahedra", "program": "dft", "known_error": "On 20 ferromagnetic metals in our tests, given their measured structures and orders, it had the measured easy direction for 16 and the anisotropy constant within a factor of two for 10, but another order can reverse its sign. r²SCAN has no unique form for spins that can tilt. On 60 random magnets with small cells, in the DFT code but with smearing, older PAW data and coarser k-meshes, the spin–orbit part in its multicollinear form, which we trust less, differed from the projected form's by a median of 21%, and had the other sign for 6. In the projected form, second variation came within 10% of self-consistent runs for 56 of the 58 of those that had both."}, "notes": ["The anisotropy field is 2K/M, the magnetic hardness is √(K/μ₀M²), and the bound on the energy product is for a coercivity as large as that field.", "The anisotropy is for 0 K, and includes the dipolar energy. We haven't tested the orbital moments against measurements.", "An element's sites are numbered as they come in the structure.", "The remaining notes are on the crystal's structure and ground state.", "r²SCAN puts the magnetic metals Cr, Fe and Co too low in energy beside many of their compounds, so one that has been made can seem unstable, most of all where that element is among its competing phases.", "r²SCAN can give a metal moments that are too large, or that the real one lacks, and can choose the wrong order."], "caution": "The crystal's structure or ground state is in some doubt; see the notes after the results.", "values": {"anisotropy_constant_MJ_per_m3": 0.07, "anisotropy_energy_meV_per_magnetic_atom": 0.0057, "easy_axis": "c", "hard_axis": "a", "direction_is_clear_of_the_k_point_error": true, "anisotropy_field_T": 0.12, "magnetic_hardness_parameter": 0.2, "bound_on_the_energy_product_kJ_per_m3": 130, "spin_magnetisation_T": 1.51, "orbital_moments_μB": {"spins along c": {"Co2": 0.067, "Co1": 0.05, "Co3": 0.05}, "spins along b": {"Co2": 0.068, "Co1": 0.033, "Co3": 0.062}}}, "structure": {"cell": {"a": 2.793, "b": 11.865, "c": 3.928}, "sites": [["Co", "2a", 0, 0, 0], ["Co", "4i", 0, 0.3311, 0], ["Co", "4j", 0, 0.1619, 0.5], ["Si", "2c", 0.5, 0, 0.5]], "relaxed_in": "r²SCAN", "starting_structure": "a calculated one from the Alexandria database"}, "ground_state": {"method": "r²SCAN", "program": "dft", "energy_above_hull_meV_per_atom": 23, "magnetic_order": "ferromagnetic"}, "notes_on_the_results": {"notes": ["Spin–orbit coupling is added to the collinear state by second variation. In r²SCAN the spin moments within atomic spheres are Co2 2.09, Co1 1.39, Co3 1.70 μB.", "The easiest direction is c. Spins along b cost 0.0057 meV per magnetic atom more, and along a, the hardest, 0.0307. The barrier between the first two is K = 0.070 MJ/m³, to within about 0.022 from the k-points and how they are summed.", "In meV per magnetic atom, the energy along b less that along c is made of −0.0005 from spin–orbit coupling in second variation with smearing, −0.0004 from removing the smearing and +0.0066 from the dipolar fields between the atoms (without a sample's shape). Half the change in each element's spin–orbit energy is Co −0.0014, Si +0.0003. That splits what two elements cause together equally between them, and would add up to the first part if second order were exact. Here the shares add up to −0.0010, which is far from it, so they are at best a rough guide to which element causes the anisotropy.", "Orbital moments are means over a site's atoms, projected on orthogonalised (Löwdin) atomic orbitals, in second variation, and positive where parallel to the atom's spin.", "The dipolar part is summed over the spin density of the run without spin–orbit coupling. It leaves out each atom's field on itself, taking an atom to be all the points that lie nearest to it. With touching spheres as the atoms, it would be +0.0065 meV per magnetic atom, in place of +0.0066.", "In its projected form, r²SCAN sees the spin density only along the direction that is being tested, so a tilt of the spins away from that direction has no exchange field.", "The finest k-mesh has 6,000 points. The directions' energies are summed on it by tetrahedra, which have no smearing but converge more slowly with the k-mesh. The density, the spin and orbital moments and the elements' shares have a Gaussian smearing of 0.1 eV. The PAW data and the cutoff, of 561 eV, are the defaults of the DFT code.", "The remaining notes are on the crystal's structure and ground state.", "The crystal's relaxation moved far from the starting structure.", "The crystal's relaxation began in space group Amm2 with 6 atoms in the primitive cell, and ended within 0.03 Å of the higher symmetry of space group Cmmm."]}, "run_times": {"this_property": ["r²SCAN single point (6 atoms, 750 k-points, spin-polarised): 29 s on 4 vCPUs (Intel Xeon).", "NumPy and SciPy, dipolar sum over the spin density: 2 s on 4 vCPUs (Intel Xeon).", "r²SCAN single point with force-theorem magnetic anisotropy, continued from the converged state (6 atoms, 750 k-points, 6,000-point k-mesh for the non-self-consistent bands, spin-polarised): 4.1 min on 4 vCPUs (Intel Xeon).", "Together these used 18 vCPU-minutes."]}}